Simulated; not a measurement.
{"formula": "CaSe2O5", "space_group": "C2/c", "property": "lattice thermal conductivity", "of": {"temperature_K": 300}, "method": {"name": "harmonic phonons by finite displacements in r²SCAN", "program": "Our DFT code for the forces and phonopy 4.13 for the interpolation, with our own scripts for the force constants and sums", "known_error": "In our tests of r²SCAN, 11 of 136 crystals with a measured structure had an imaginary mode, and in 7 crystals whose lowest mode was at 20i to 73i cm⁻¹, VASP's lay within 9 cm⁻¹ of it."}, "notes": ["Wavevectors q are in the reciprocal axes of the conventional cell. After ≡ comes the shortest equivalent one.", "The remaining notes are on the crystal's structure and ground state.", "The gap in r²SCAN is typically 20 to 30% too narrow, by our tests."], "caution": "Some of these results are doubtful; see the notes after them.", "values": {"conductivity_W_per_m_K": null}, "structure": {"cell": {"a": 8.185, "b": 11.623, "c": 6.174, "beta": 119.59}, "sites": [["Ca", "4e", 0, 0.0857, 0.25], ["Se", "8f", 0.1419, 0.3595, 0.1197], ["O", "4e", 0, 0.4172, 0.25], ["O", "8f", 0.1644, 0.0657, 0.6886], ["O", "8f", 0.1906, 0.2258, 0.2251]], "relaxed_in": "r²SCAN", "starting_structure": "a calculated one from the Open Quantum Materials Database"}, "ground_state": {"method": "r²SCAN", "program": "our DFT code", "energy_above_hull_meV_per_atom": 14, "magnetic_order": "none"}, "notes_on_the_results": {"notes": ["No conductivity was calculated, since the Boltzmann equation needs every phonon to be real.", "There are imaginary modes at 6 of the 6 wavevectors that were calculated. The lowest calculated mode is 60i cm⁻¹ at the zone-boundary point q = (1, 0, 0) ≡ (0, 1, 0). It has 81% of its kinetic energy on O and 11% on Ca. O moves furthest. So the crystal would distort at 0 K, unless zero-point motion prevents it. Heat can make such a structure stable, which harmonic phonons can't show.", "The remaining notes are on the crystal's structure and ground state.", "The crystal lies 14 meV per atom above another structure of this formula, a measured one (COD 2106897) in space group Pbca."]}, "run_times": {"this_property": ["Our DFT code, r²SCAN single point, 27 runs (16 atoms, 48 k-points): 15 to 19 s each on 4 vCPUs (AMD EPYC), summing to 8.0 min.", "Our DFT code, r²SCAN single point, 85 runs (32 atoms, 24 k-points): 7 to 30 s each on 16 vCPUs, summing to 20 min.", "Our DFT code, r²SCAN DFPT permittivity and Born charges with their ground state (16 atoms, 45 k-points, further k-points of its own for the field's response): 11 s on 16 vCPUs (AMD EPYC).", "phonopy, phonon spectrum and thermal properties from given force constants (16 atoms): 5 s on 4 vCPUs (AMD EPYC).", "phonopy, phonon density of states from given force constants (16 atoms): 2 s on 4 vCPUs (AMD EPYC).", "Together these used 5.9 vCPU-hours."]}}